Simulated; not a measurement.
{"formula": "WRu3", "space_group": "P-6m2", "property": "surface energy and work function", "of": {"face": "(1 0 -1 0)", "terminations": ["WRu, with 2 Ru at 0.79 Å beneath it as cut", "2 Ru, with WRu at 0.79 Å beneath it as cut"]}, "method": {"name": "r²SCAN on a slab", "program": "dft", "known_error": "In our r²SCAN tests, work functions were 0.2 eV too low on average and up to 0.7 (37 faces of 16 crystals), and five elements' mean surface energies within 21% of measurement; compounds' are untested."}, "notes": ["The surface stress is rough: in our test on one face of a metal, it went from 0.8 to 1.9 N/m with the mesh and the thickness.", "The cut breaks 33.6 Ru–Ru (2.65 to 2.74 Å), 8.4 W–Ru (2.73 Å) and 8.4 W–W (2.74 Å) bonds per nm², for the two new faces together.", "The slab's two sides differ, so its energy and stress are their means, and any pair of numbers is in the order of the terminations.", "The slab is bare and stoichiometric. A learned potential (PET-OMat) chose its cut and starting positions, from which r²SCAN relaxed it, with its middle held. A reconstruction may have been missed, and no other thickness was tried.", "The values leave out spin–orbit coupling."], "caution": "The crystal's structure or ground state is in some doubt; see the notes after the results.", "structure": {"cell": {"a": 2.737, "c": 8.707}, "sites": [["W", "1a", 0, 0, 0], ["Ru", "1b", 0, 0, 0.5], ["Ru", "2h", "1/3", "2/3", 0.2563]], "relaxed_in": "r²SCAN", "starting_structure": "an ordered model of a disordered alloy, made by putting other elements into a structure from the Materials Project or the Crystallography Open Database and relaxing it with the learned potential PET-OMat", "slab": {"atoms": 28, "thickness_A": 16.6, "surface_cell": {"a": 2.74, "b": 8.71, "gamma": 90.0}}}, "values": {"mean_surface_energy_J_per_m2": 2.87, "work_function_eV": [4.63, 4.68], "mean_tensile_surface_stress_averaged_over_directions_N_per_m": 4.2, "outer_atoms_move_out_from_slab_middle_A": [{"W": -0.03, "Ru": -0.17}, {"Ru": -0.1}]}, "ground_state": {"method": "r²SCAN", "program": "dft", "energy_above_hull_meV_per_atom": 131, "magnetic_order": "none"}, "notes_on_the_results": {"notes": ["The remaining notes are on the crystal's structure and ground state.", "The crystal lies 131 meV per atom above another structure of this formula, one from the Materials Project in space group P6_3/mmc."]}, "run_times": {"this_property": ["The learned potential PET-OMat, first guess at the structure, which DFT may not use (4 atoms): 8 s on 4 vCPUs (AMD EPYC).", "The learned potential PET-OMat, screening and relaxations of candidate slabs, 3 runs (at most 112 atoms): from 31 s (1 face) to 2.1 min (14 faces) on 16 vCPUs, summing to 3.1 min.", "r²SCAN relaxation in a fixed cell (8 atoms, 196 k-points, cell with vacuum, 3 steps): 17 s on 4 vCPUs (AMD EPYC).", "r²SCAN relaxation in a fixed cell, 3 runs (28 atoms, cell with vacuum): from 40 s (70 k-points, 5 steps) to 1.9 min (56 k-points, 6 steps) on 16 vCPUs (AMD EPYC), summing to 4.4 min.", "r²SCAN single point, 4 runs: from 13 s (4 atoms, 3,200 k-points) to 76 s (4 atoms, 3,480 k-points) on 4 vCPUs (AMD EPYC), summing to 2.5 min.", "r²SCAN single point, 3 runs (28 atoms, cell with vacuum): from 52 s (140 k-points) to 2.8 min (120 k-points) on 16 vCPUs, summing to 6.0 min.", "Together these used 3.8 vCPU-hours.", "These runs were for 4 cuts of its faces together."]}}